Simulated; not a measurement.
{"material": "amorphous Sr₀.₉La₀.₁O₀.₉N₀.₁ on GaN", "family": "amorphous insulators on GaN and silicon carbide", "design": {"channel": "GaN", "host": "Sr", "guest": "La", "share": 0.1, "nitrogen": 0.1}, "what": "one periodic stack of amorphous Sr₀.₉La₀.₁O₀.₉N₀.₁ and GaN(0001), with two interfaces", "formula": "Ga120La5Sr48H18N127O54", "method": "Quenched from the melt with the learned potential PET-MAD, and partly relaxed in r²SCAN with the channel's inner planes held. The barriers use this stack's line-up, HSE06 edges for the channel, and dielectric-dependent PBE0 edges for the vibrating glass. The channel is two mirrored halves, whose backs are capped with hydrogen and face each other across a gap.", "check_against_measurements": {"summary": "Barriers for holes were compared with 18 photoemission values from three groups, mostly of simple oxides on GaN. A change of insulator within one group's values was 0.63 eV off, against 1.03 eV for predicting no change, but among the metal oxides alone it was hardly better than predicting no change. Barriers for electrons failed the same check (1.6 eV off, no better than no change), and oxynitrides, the interface's own dipole and the other properties are unchecked.", "properties": {"barrier for holes": {"bar": "missed, with an error in a change of 0.63 eV, where 0.5 was allowed and predicting no change gives 1.03", "least_change_taken_as_resolved": "0.65 eV"}}, "failed": {"barrier for electrons": "an error in a change of 1.63 eV, against a bar of 0.50 and 1.60 for predicting no change"}}, "caveats": ["By our own rule, a cell is partly crystallised if its cations' strongest Bragg peak is over half a perfect crystal's. Glassy ones have 0.15 to 0.4 of it, and some lie between.", "The hybrid's gaps of these glasses can miss those of real films by about 2 eV either way. Silica's is 9.9 eV against a measured 8.9 (Afanas'ev and Stesmans, 2000), and MgO's barriers on GaN are 2.3 eV for holes and 0.1 for electrons, against a measured 1.2 and 2.8 (Supardan and colleagues, 2019)."], "caution": "Some of these results are doubtful; see the notes after them.", "quench_ps": 13.8, "partly_crystallised": false, "strongest_bragg_peak_of_the_cations": 0.388, "barriers_ev": {"electrons": null, "holes": null}, "r2scan_gap_at_one_k_point_ev": 0.104, "largest_force_left_ev_angstrom": 0.556, "structure_from_learned_potential": {"lattice_angstrom": [[9.567, 5.524, 0.0], [-9.567, 5.524, 0.0], [0.0, 0.0, 52.503]], "sites_fractional": [["Ga", 0.002, 0.4907, 0.5348], ["Ga", 0.1673, 0.8314, 0.5274], ["Ga", 0.9979, 0.0007, 0.5268], ["Ga", 0.1663, 0.3359, 0.5266], ["Ga", 0.3315, 0.6834, 0.5355], ["Ga", 0.3298, 0.1583, 0.5382], ["Ga", 0.4967, 0.4942, 0.5367], ["Ga", 0.6638, 0.8238, 0.5371], ["Ga", 0.508, 0.0033, 0.5272], ["Ga", 0.6711, 0.3458, 0.5359], ["Ga", 0.8494, 0.6717, 0.5355], ["Ga", 0.8373, 0.1601, 0.5376], ["N", 0.1615, 0.6628, 0.5209], ["N", 0.3364, 0.9992, 0.5221], ["N", 0.1698, 0.1676, 0.5229], ["N", 0.3334, 0.509, 0.5241], ["N", 0.5041, 0.8337, 0.5219], ["N", 0.4934, 0.3256, 0.5237], ["N", 0.6705, 0.6597, 0.5242], ["N", 0.827, 0.9925, 0.5224], ["N", 0.6744, 0.1739, 0.5243], ["N", 0.8416, 0.503, 0.5224], ["N", 0.0055, 0.8387, 0.5201], ["N", 0.9941, 0.323, 0.5208], ["Ga", 0.1657, 0.6638, 0.4837], ["Ga", 0.3339, 0.0018, 0.4834], ["Ga", 0.1691, 0.1668, 0.4834], ["Ga", 0.3367, 0.5037, 0.4847], ["Ga", 0.5008, 0.8313, 0.4841], ["Ga", 0.4998, 0.3329, 0.4859], ["Ga", 0.6674, 0.6655, 0.4861], ["Ga", 0.8294, 0.9991, 0.4844], ["Ga", 0.6706, 0.171, 0.4848], ["Ga", 0.8344, 0.5007, 0.4852], ["Ga", 0.9983, 0.8314, 0.4826], ["Ga", 0.9969, 0.3322, 0.4837], ["N", 0.0, 0.5, 0.4727], ["N", 0.1667, 0.8333, 0.4727], ["N", 0.0, 0.0, 0.4727], ["N", 0.1667, 0.3333, 0.4727], ["N", 0.3333, 0.6667, 0.4727], ["N", 0.3333, 0.1667, 0.4727], ["N", 0.5, 0.5, 0.4727], ["N", 0.6667, 0.8333, 0.4727], ["N", 0.5, 0.0, 0.4727], ["N", 0.6667, 0.3333, 0.4727], ["N", 0.8333, 0.6667, 0.4727], ["N", 0.8333, 0.1667, 0.4727], ["Ga", 0.0, 0.5, 0.4355], ["Ga", 0.1667, 0.8333, 0.4355], ["Ga", 0.0, 0.0, 0.4355], ["Ga", 0.1667, 0.3333, 0.4355], ["Ga", 0.3333, 0.6667, 0.4355], ["Ga", 0.3333, 0.1667, 0.4355], ["Ga", 0.5, 0.5, 0.4355], ["Ga", 0.6667, 0.8333, 0.4355], ["Ga", 0.5, 0.0, 0.4355], ["Ga", 0.6667, 0.3333, 0.4355], ["Ga", 0.8333, 0.6667, 0.4355], ["Ga", 0.8333, 0.1667, 0.4355], ["N", 0.1667, 0.6667, 0.4233], ["N", 0.3333, 1.0, 0.4233], ["N", 0.1667, 0.1667, 0.4233], ["N", 0.3333, 0.5, 0.4233], ["N", 0.5, 0.8333, 0.4233], ["N", 0.5, 0.3333, 0.4233], ["N", 0.6667, 0.6667, 0.4233], ["N", 0.8333, 1.0, 0.4233], ["N", 0.6667, 0.1667, 0.4233], ["N", 0.8333, 0.5, 0.4233], ["N", 0.0, 0.8333, 0.4233], ["N", 1.0, 0.3333, 0.4233], ["Ga", 0.1667, 0.6667, 0.386], ["Ga", 0.3333, 1.0, 0.386], ["Ga", 0.1667, 0.1667, 0.386], ["Ga", 0.3333, 0.5, 0.386], ["Ga", 0.5, 0.8333, 0.386], ["Ga", 0.5, 0.3333, 0.386], ["Ga", 0.6667, 0.6667, 0.386], ["Ga", 0.8333, 1.0, 0.386], ["Ga", 0.6667, 0.1667, 0.386], ["Ga", 0.8333, 0.5, 0.386], ["Ga", 0.0, 0.8333, 0.386], ["Ga", 1.0, 0.3333, 0.386], ["N", 0.0, 0.5, 0.3738], ["N", 0.1667, 0.8333, 0.3738], ["N", 0.0, 0.0, 0.3738], ["N", 0.1667, 0.3333, 0.3738], ["N", 0.3333, 0.6667, 0.3738], ["N", 0.3333, 0.1667, 0.3738], ["N", 0.5, 0.5, 0.3738], ["N", 0.6667, 0.8333, 0.3738], ["N", 0.5, 0.0, 0.3738], ["N", 0.6667, 0.3333, 0.3738], ["N", 0.8333, 0.6667, 0.3738], ["N", 0.8333, 0.1667, 0.3738], ["Ga", 0.0, 0.5, 0.3365], ["Ga", 0.1667, 0.8333, 0.3365], ["Ga", 0.0, 0.0, 0.3365], ["Ga", 0.1667, 0.3333, 0.3365], ["Ga", 0.3333, 0.6667, 0.3365], ["Ga", 0.3333, 0.1667, 0.3365], ["Ga", 0.5, 0.5, 0.3365], ["Ga", 0.6667, 0.8333, 0.3365], ["Ga", 0.5, 0.0, 0.3365], ["Ga", 0.6667, 0.3333, 0.3365], ["Ga", 0.8333, 0.6667, 0.3365], ["Ga", 0.8333, 0.1667, 0.3365], ["N", 0.1667, 0.6667, 0.3243], ["N", 0.3333, 1.0, 0.3243], ["N", 0.1667, 0.1667, 0.3243], ["N", 0.3333, 0.5, 0.3243], ["N", 0.5, 0.8333, 0.3243], ["N", 0.5, 0.3333, 0.3243], ["N", 0.6667, 0.6667, 0.3243], ["N", 0.8333, 1.0, 0.3243], ["N", 0.6667, 0.1667, 0.3243], ["N", 0.8333, 0.5, 0.3243], ["N", 0.0, 0.8333, 0.3243], ["N", 1.0, 0.3333, 0.3243], ["H", 0.3333, 1.0, 0.3049], ["H", 0.1667, 0.1667, 0.3049], ["H", 0.3333, 0.5, 0.3049], ["H", 0.5, 0.8333, 0.3049], ["H", 0.6667, 0.6667, 0.3049], ["H", 0.6667, 0.1667, 0.3049], ["H", 0.8333, 0.5, 0.3049], ["H", 0.0, 0.8333, 0.3049], ["H", 1.0, 0.3333, 0.3049], ["Ga", 0.0031, 0.5253, 0.004], ["Ga", 0.1461, 0.8152, 0.0019], ["Ga", 0.0011, 0.9964, 0.9987], ["Ga", 0.1653, 0.3367, 0.0097], ["Ga", 0.3202, 0.6513, 0.999], ["Ga", 0.3343, 0.1722, 0.9995], ["Ga", 0.5132, 0.5085, 0.9975], ["Ga", 0.6729, 0.8441, 0.9969], ["Ga", 0.4873, 0.99, 0.9974], ["Ga", 0.6769, 0.3296, 0.9991], ["Ga", 0.8548, 0.6681, 0.0021], ["Ga", 0.8508, 0.1766, 0.9979], ["N", 0.1768, 0.6717, 0.0155], ["N", 0.3232, 0.9959, 0.0101], ["N", 0.1647, 0.1673, 0.0122], ["N", 0.3417, 0.4986, 0.0124], ["N", 0.495, 0.8248, 0.0094], ["N", 0.5076, 0.3362, 0.0102], ["N", 0.6797, 0.6753, 0.0093], ["N", 0.8393, 0.0062, 0.011], ["N", 0.6665, 0.156, 0.0098], ["N", 0.8261, 0.4931, 0.0152], ["N", 0.0006, 0.8413, 0.0156], ["N", 0.0024, 0.3482, 0.0128], ["Ga", 0.1688, 0.6678, 0.0514], ["Ga", 0.3322, 0.9989, 0.0487], ["Ga", 0.166, 0.1628, 0.0503], ["Ga", 0.338, 0.5034, 0.0504], ["Ga", 0.4998, 0.8327, 0.0481], ["Ga", 0.502, 0.3345, 0.0485], ["Ga", 0.6692, 0.6689, 0.0483], ["Ga", 0.8341, 0.0003, 0.0486], ["Ga", 0.6663, 0.1647, 0.0482], ["Ga", 0.8311, 0.4987, 0.0513], ["Ga", 0.0001, 0.8346, 0.0512], ["Ga", 0.9965, 0.3341, 0.0508], ["N", 0.0, 0.5, 0.0617], ["N", 0.1667, 0.8333, 0.0617], ["N", 0.0, 0.0, 0.0617], ["N", 0.1667, 0.3333, 0.0617], ["N", 0.3333, 0.6667, 0.0617], ["N", 0.3333, 0.1667, 0.0617], ["N", 0.5, 0.5, 0.0617], ["N", 0.6667, 0.8333, 0.0617], ["N", 0.5, 0.0, 0.0617], ["N", 0.6667, 0.3333, 0.0617], ["N", 0.8333, 0.6667, 0.0617], ["N", 0.8333, 0.1667, 0.0617], ["Ga", 0.0, 0.5, 0.0989], ["Ga", 0.1667, 0.8333, 0.0989], ["Ga", 0.0, 0.0, 0.0989], ["Ga", 0.1667, 0.3333, 0.0989], ["Ga", 0.3333, 0.6667, 0.0989], ["Ga", 0.3333, 0.1667, 0.0989], ["Ga", 0.5, 0.5, 0.0989], ["Ga", 0.6667, 0.8333, 0.0989], ["Ga", 0.5, 0.0, 0.0989], ["Ga", 0.6667, 0.3333, 0.0989], ["Ga", 0.8333, 0.6667, 0.0989], ["Ga", 0.8333, 0.1667, 0.0989], ["N", 0.1667, 0.6667, 0.1111], ["N", 0.3333, 1.0, 0.1111], ["N", 0.1667, 0.1667, 0.1111], ["N", 0.3333, 0.5, 0.1111], ["N", 0.5, 0.8333, 0.1111], ["N", 0.5, 0.3333, 0.1111], ["N", 0.6667, 0.6667, 0.1111], ["N", 0.8333, 1.0, 0.1111], ["N", 0.6667, 0.1667, 0.1111], ["N", 0.8333, 0.5, 0.1111], ["N", 0.0, 0.8333, 0.1111], ["N", 1.0, 0.3333, 0.1111], ["Ga", 0.1667, 0.6667, 0.1484], ["Ga", 0.3333, 1.0, 0.1484], ["Ga", 0.1667, 0.1667, 0.1484], ["Ga", 0.3333, 0.5, 0.1484], ["Ga", 0.5, 0.8333, 0.1484], ["Ga", 0.5, 0.3333, 0.1484], ["Ga", 0.6667, 0.6667, 0.1484], ["Ga", 0.8333, 1.0, 0.1484], ["Ga", 0.6667, 0.1667, 0.1484], ["Ga", 0.8333, 0.5, 0.1484], ["Ga", 0.0, 0.8333, 0.1484], ["Ga", 1.0, 0.3333, 0.1484], ["N", 0.0, 0.5, 0.1606], ["N", 0.1667, 0.8333, 0.1606], ["N", 0.0, 0.0, 0.1606], ["N", 0.1667, 0.3333, 0.1606], ["N", 0.3333, 0.6667, 0.1606], ["N", 0.3333, 0.1667, 0.1606], ["N", 0.5, 0.5, 0.1606], ["N", 0.6667, 0.8333, 0.1606], ["N", 0.5, 0.0, 0.1606], ["N", 0.6667, 0.3333, 0.1606], ["N", 0.8333, 0.6667, 0.1606], ["N", 0.8333, 0.1667, 0.1606], ["Ga", 0.0, 0.5, 0.1979], ["Ga", 0.1667, 0.8333, 0.1979], ["Ga", 0.0, 0.0, 0.1979], ["Ga", 0.1667, 0.3333, 0.1979], ["Ga", 0.3333, 0.6667, 0.1979], ["Ga", 0.3333, 0.1667, 0.1979], ["Ga", 0.5, 0.5, 0.1979], ["Ga", 0.6667, 0.8333, 0.1979], ["Ga", 0.5, 0.0, 0.1979], ["Ga", 0.6667, 0.3333, 0.1979], ["Ga", 0.8333, 0.6667, 0.1979], ["Ga", 0.8333, 0.1667, 0.1979], ["N", 0.1667, 0.6667, 0.2101], ["N", 0.3333, 1.0, 0.2101], ["N", 0.1667, 0.1667, 0.2101], ["N", 0.3333, 0.5, 0.2101], ["N", 0.5, 0.8333, 0.2101], ["N", 0.5, 0.3333, 0.2101], ["N", 0.6667, 0.6667, 0.2101], ["N", 0.8333, 1.0, 0.2101], ["N", 0.6667, 0.1667, 0.2101], ["N", 0.8333, 0.5, 0.2101], ["N", 0.0, 0.8333, 0.2101], ["N", 1.0, 0.3333, 0.2101], ["H", 0.3333, 1.0, 0.2295], ["H", 0.1667, 0.1667, 0.2295], ["H", 0.3333, 0.5, 0.2295], ["H", 0.5, 0.8333, 0.2295], ["H", 0.6667, 0.6667, 0.2295], ["H", 0.6667, 0.1667, 0.2295], ["H", 0.8333, 0.5, 0.2295], ["H", 0.0, 0.8333, 0.2295], ["H", 1.0, 0.3333, 0.2295], ["Sr", 0.0115, 0.8797, 0.8679], ["Sr", 0.2618, 0.3701, 0.9516], ["Sr", 0.6968, 0.8883, 0.8851], ["O", 0.8011, 0.8251, 0.6235], ["Sr", 0.0836, 0.9284, 0.7298], ["O", 0.8745, 0.8468, 0.9064], ["Sr", 0.0326, 0.6064, 0.703], ["Sr", 0.3821, 0.2701, 0.7728], ["O", 0.3079, 0.7273, 0.5685], ["O", 0.8034, 0.1145, 0.6535], ["O", 0.0922, 0.4119, 0.6855], ["O", 0.957, 0.9153, 0.7677], ["La", 0.3383, 0.2534, 0.8799], ["O", 0.3235, 0.1891, 0.9646], ["Sr", 0.8021, 0.9716, 0.7432], ["N", 0.7647, 0.3224, 0.8517], ["O", 0.8531, 0.6434, 0.8502], ["Sr", 0.278, 0.4585, 0.8231], ["Sr", 0.0102, 0.5452, 0.8338], ["O", 0.1217, 0.1048, 0.6418], ["O", 0.4504, 0.9707, 0.9621], ["O", 0.8969, 0.9595, 0.8336], ["Sr", 0.8164, 0.5389, 0.6514], ["Sr", 0.6909, 0.108, 0.9452], ["O", 0.2811, 0.4637, 0.6277], ["O", 0.1589, 0.8054, 0.8229], ["Sr", 0.9805, 0.4687, 0.9495], ["Sr", 0.488, 0.2903, 0.5954], ["O", 0.6909, 0.3954, 0.5697], ["O", 0.2003, 0.5362, 0.8581], ["O", 0.5907, 0.4669, 0.6313], ["Sr", 0.0279, 0.1208, 0.7938], ["Sr", 0.5633, 0.0632, 0.6515], ["O", 0.7971, 0.1175, 0.902], ["O", 0.9674, 0.4841, 0.6273], ["N", 0.3186, 0.1591, 0.6928], ["Sr", 0.665, 0.4522, 0.8216], ["Sr", 0.7912, 0.62, 0.7587], ["O", 0.5899, 0.9475, 0.8468], ["O", 0.6385, 0.0734, 0.7204], ["O", 0.0362, 0.4638, 0.5678], ["La", 0.7769, 0.4817, 0.8846], ["O", 0.9564, 0.4949, 0.9066], ["O", 0.8471, 0.1384, 0.5717], ["O", 0.386, 0.2942, 0.8209], ["O", 0.4707, 0.836, 0.6314], ["O", 0.2611, 0.7967, 0.6846], ["Sr", 0.9342, 0.7806, 0.8087], ["Sr", 0.5695, 0.2532, 0.7144], ["O", 0.9618, 0.7738, 0.6807], ["Sr", 0.4717, 0.811, 0.708], ["N", 0.1875, 0.2652, 0.9088], ["Sr", 0.2774, 0.5063, 0.5842], ["Sr", 0.2155, 0.7663, 0.7763], ["Sr", 0.0568, 0.9756, 0.6], ["O", 0.2475, 0.5807, 0.9661], ["Sr", 0.7009, 0.634, 0.5883], ["Sr", 0.7087, 0.9678, 0.6036], ["Sr", 0.5511, 0.6676, 0.6371], ["O", 0.9703, 0.0847, 0.7097], ["Sr", 0.8168, 0.3125, 0.5931], ["La", 0.1829, 0.9238, 0.6614], ["N", 0.9999, 0.6708, 0.9766], ["Sr", 0.265, 0.6301, 0.6558], ["O", 0.8733, 0.5187, 0.7933], ["Sr", 0.8991, 0.9597, 0.6643], ["Sr", 0.0375, 0.3545, 0.8868], ["O", 0.7757, 0.4226, 0.6935], ["Sr", 0.5399, 0.3405, 0.9444], ["Sr", 0.383, 0.9288, 0.595], ["O", 0.6429, 0.8012, 0.5711], ["O", 0.4606, 0.6, 0.6794], ["Sr", 0.4493, 0.7616, 0.9437], ["O", 0.5837, 0.1371, 0.6092], ["N", 0.546, 0.3135, 0.8986], ["O", 0.4132, 0.6869, 0.8045], ["O", 0.0128, 0.9593, 0.9646], ["O", 0.2912, 0.0997, 0.5716], ["O", 0.4615, 0.4696, 0.571], ["Sr", 0.8501, 0.2239, 0.6948], ["O", 0.7254, 0.3377, 0.9647], ["O", 0.923, 0.7288, 0.5684], ["Sr", 0.3371, 0.7804, 0.863], ["Sr", 0.4608, 0.6091, 0.7625], ["O", 0.2947, 0.0247, 0.8702], ["O", 0.3454, 0.037, 0.7762], ["O", 0.5151, 0.5281, 0.9619], ["Sr", 0.0346, 0.3112, 0.6414], ["Sr", 0.2255, 0.9628, 0.949], ["N", 0.4006, 0.1446, 0.6775], ["O", 0.4803, 0.8546, 0.9017], ["Sr", 0.9315, 0.3558, 0.7757], ["Sr", 0.1865, 0.2975, 0.7138], ["O", 0.6854, 0.8732, 0.9613], ["O", 0.6498, 0.741, 0.7318], ["O", 0.1985, 0.3175, 0.7619], ["O", 0.1714, 0.8621, 0.6192], ["O", 0.0249, 0.3342, 0.814], ["Sr", 0.061, 0.6536, 0.5922], ["La", 0.8097, 0.1607, 0.8333], ["Sr", 0.5435, 0.0193, 0.7631], ["Sr", 0.3552, 0.3322, 0.6526], ["Sr", 0.6343, 0.5814, 0.7029], ["Sr", 0.3443, 0.0448, 0.8239], ["O", 0.4013, 0.7816, 0.7501], ["O", 0.5553, 0.4257, 0.7417], ["Sr", 0.9662, 0.079, 0.9296], ["Sr", 0.5706, 0.1071, 0.883], ["La", 0.6442, 0.8368, 0.8119], ["N", 0.764, 0.0788, 0.7885], ["Sr", 0.8049, 0.7469, 0.9481], ["O", 0.6716, 0.652, 0.7962], ["O", 0.9195, 0.2146, 0.9641], ["O", 0.0345, 0.7013, 0.743]]}, "structure_after_r2scan": {"lattice_angstrom": [[9.567, 5.524, 0.0], [-9.567, 5.524, 0.0], [0.0, 0.0, 52.503]], "sites_fractional": [["Ga", 0.9995, 0.489, 0.5347], ["Ga", 0.1633, 0.8333, 0.5276], ["Ga", 0.0017, 0.0089, 0.5386], ["Ga", 0.1598, 0.3249, 0.53], ["Ga", 0.3297, 0.6807, 0.5362], ["Ga", 0.3277, 0.1565, 0.5366], ["Ga", 0.4902, 0.492, 0.5364], ["Ga", 0.6676, 0.8288, 0.537], ["Ga", 0.5056, 0.0031, 0.5281], ["Ga", 0.6685, 0.3452, 0.5357], ["Ga", 0.8462, 0.6727, 0.5356], ["Ga", 0.8311, 0.1573, 0.5367], ["N", 0.1607, 0.664, 0.5214], ["N", 0.3353, 0.997, 0.5211], ["N", 0.1736, 0.1663, 0.5211], ["N", 0.3271, 0.5057, 0.5239], ["N", 0.5014, 0.8335, 0.5224], ["N", 0.4933, 0.327, 0.5232], ["N", 0.6661, 0.6583, 0.5244], ["N", 0.8277, 0.9941, 0.5223], ["N", 0.6692, 0.1743, 0.5233], ["N", 0.8396, 0.5029, 0.5224], ["N", 0.0019, 0.8411, 0.5212], ["N", 0.9923, 0.3221, 0.5211], ["Ga", 0.1657, 0.6645, 0.4843], ["Ga", 0.3338, 0.0015, 0.4835], ["Ga", 0.1669, 0.1647, 0.4846], ["Ga", 0.3336, 0.5014, 0.4856], ["Ga", 0.501, 0.8316, 0.4848], ["Ga", 0.4986, 0.3323, 0.4859], ["Ga", 0.6668, 0.6654, 0.4864], ["Ga", 0.833, 0.9992, 0.4858], ["Ga", 0.6702, 0.1706, 0.4851], ["Ga", 0.8346, 0.5013, 0.4855], ["Ga", 0.9975, 0.8347, 0.4845], ["Ga", 0.998, 0.3315, 0.4844], ["N", 0.0, 0.5, 0.4727], ["N", 0.1667, 0.8333, 0.4727], ["N", 0.0, 0.0, 0.4727], ["N", 0.1667, 0.3333, 0.4727], ["N", 0.3333, 0.6667, 0.4727], ["N", 0.3333, 0.1667, 0.4727], ["N", 0.5, 0.5, 0.4727], ["N", 0.6667, 0.8333, 0.4727], ["N", 0.5, 0.0, 0.4727], ["N", 0.6667, 0.3333, 0.4727], ["N", 0.8333, 0.6667, 0.4727], ["N", 0.8333, 0.1667, 0.4727], ["Ga", 0.0, 0.5, 0.4355], ["Ga", 0.1667, 0.8333, 0.4355], ["Ga", 0.0, 0.0, 0.4355], ["Ga", 0.1667, 0.3333, 0.4355], ["Ga", 0.3333, 0.6667, 0.4355], ["Ga", 0.3333, 0.1667, 0.4355], ["Ga", 0.5, 0.5, 0.4355], ["Ga", 0.6667, 0.8333, 0.4355], ["Ga", 0.5, 0.0, 0.4355], ["Ga", 0.6667, 0.3333, 0.4355], ["Ga", 0.8333, 0.6667, 0.4355], ["Ga", 0.8333, 0.1667, 0.4355], ["N", 0.1667, 0.6667, 0.4233], ["N", 0.3333, 1.0, 0.4233], ["N", 0.1667, 0.1667, 0.4233], ["N", 0.3333, 0.5, 0.4233], ["N", 0.5, 0.8333, 0.4233], ["N", 0.5, 0.3333, 0.4233], ["N", 0.6667, 0.6667, 0.4233], ["N", 0.8333, 1.0, 0.4233], ["N", 0.6667, 0.1667, 0.4233], ["N", 0.8333, 0.5, 0.4233], ["N", 0.0, 0.8333, 0.4233], ["N", 1.0, 0.3333, 0.4233], ["Ga", 0.1667, 0.6667, 0.386], ["Ga", 0.3333, 1.0, 0.386], ["Ga", 0.1667, 0.1667, 0.386], ["Ga", 0.3333, 0.5, 0.386], ["Ga", 0.5, 0.8333, 0.386], ["Ga", 0.5, 0.3333, 0.386], ["Ga", 0.6667, 0.6667, 0.386], ["Ga", 0.8333, 1.0, 0.386], ["Ga", 0.6667, 0.1667, 0.386], ["Ga", 0.8333, 0.5, 0.386], ["Ga", 0.0, 0.8333, 0.386], ["Ga", 1.0, 0.3333, 0.386], ["N", 0.0, 0.5, 0.3738], ["N", 0.1667, 0.8333, 0.3738], ["N", 0.0, 0.0, 0.3738], ["N", 0.1667, 0.3333, 0.3738], ["N", 0.3333, 0.6667, 0.3738], ["N", 0.3333, 0.1667, 0.3738], ["N", 0.5, 0.5, 0.3738], ["N", 0.6667, 0.8333, 0.3738], ["N", 0.5, 0.0, 0.3738], ["N", 0.6667, 0.3333, 0.3738], ["N", 0.8333, 0.6667, 0.3738], ["N", 0.8333, 0.1667, 0.3738], ["Ga", 0.0, 0.5, 0.3365], ["Ga", 0.1667, 0.8333, 0.3365], ["Ga", 0.0, 0.0, 0.3365], ["Ga", 0.1667, 0.3333, 0.3365], ["Ga", 0.3333, 0.6667, 0.3365], ["Ga", 0.3333, 0.1667, 0.3365], ["Ga", 0.5, 0.5, 0.3365], ["Ga", 0.6667, 0.8333, 0.3365], ["Ga", 0.5, 0.0, 0.3365], ["Ga", 0.6667, 0.3333, 0.3365], ["Ga", 0.8333, 0.6667, 0.3365], ["Ga", 0.8333, 0.1667, 0.3365], ["N", 0.1667, 0.6667, 0.3243], ["N", 0.3333, 1.0, 0.3243], ["N", 0.1667, 0.1667, 0.3243], ["N", 0.3333, 0.5, 0.3243], ["N", 0.5, 0.8333, 0.3243], ["N", 0.5, 0.3333, 0.3243], ["N", 0.6667, 0.6667, 0.3243], ["N", 0.8333, 1.0, 0.3243], ["N", 0.6667, 0.1667, 0.3243], ["N", 0.8333, 0.5, 0.3243], ["N", 0.0, 0.8333, 0.3243], ["N", 1.0, 0.3333, 0.3243], ["H", 0.3333, 1.0, 0.3049], ["H", 0.1667, 0.1667, 0.3049], ["H", 0.3333, 0.5, 0.3049], ["H", 0.5, 0.8333, 0.3049], ["H", 0.6667, 0.6667, 0.3049], ["H", 0.6667, 0.1667, 0.3049], ["H", 0.8333, 0.5, 0.3049], ["H", 0.0, 0.8333, 0.3049], ["H", 1.0, 0.3333, 0.3049], ["Ga", 0.0032, 0.5265, 0.0032], ["Ga", 0.1462, 0.8165, 0.001], ["Ga", 0.001, 0.9978, 0.9983], ["Ga", 0.1649, 0.3384, 0.0088], ["Ga", 0.3194, 0.6527, 0.999], ["Ga", 0.3339, 0.1723, 0.999], ["Ga", 0.5113, 0.5099, 0.9975], ["Ga", 0.6718, 0.8449, 0.9973], ["Ga", 0.4843, 0.9884, 0.9971], ["Ga", 0.6753, 0.3307, 0.9988], ["Ga", 0.855, 0.6688, 0.0016], ["Ga", 0.8486, 0.1766, 0.9978], ["N", 0.1759, 0.6728, 0.0154], ["N", 0.3229, 0.9972, 0.0103], ["N", 0.1648, 0.169, 0.012], ["N", 0.341, 0.4999, 0.0127], ["N", 0.4943, 0.8254, 0.0098], ["N", 0.5065, 0.3373, 0.0102], ["N", 0.6797, 0.676, 0.0095], ["N", 0.8393, 0.0072, 0.0112], ["N", 0.665, 0.1565, 0.0096], ["N", 0.8259, 0.4935, 0.0151], ["N", 0.0008, 0.8425, 0.0153], ["N", 0.0017, 0.3487, 0.0128], ["Ga", 0.1687, 0.668, 0.0512], ["Ga", 0.3317, 0.9989, 0.0484], ["Ga", 0.166, 0.1634, 0.0499], ["Ga", 0.3376, 0.5032, 0.0502], ["Ga", 0.4994, 0.8326, 0.048], ["Ga", 0.5019, 0.3346, 0.0482], ["Ga", 0.6694, 0.669, 0.0481], ["Ga", 0.8341, 0.0004, 0.0485], ["Ga", 0.6659, 0.1645, 0.0479], ["Ga", 0.8312, 0.4988, 0.051], ["Ga", 0.0001, 0.8347, 0.0509], ["Ga", 0.9967, 0.3345, 0.0504], ["N", 0.0, 0.5, 0.0617], ["N", 0.1667, 0.8333, 0.0617], ["N", 0.0, 0.0, 0.0617], ["N", 0.1667, 0.3333, 0.0617], ["N", 0.3333, 0.6667, 0.0617], ["N", 0.3333, 0.1667, 0.0617], ["N", 0.5, 0.5, 0.0617], ["N", 0.6667, 0.8333, 0.0617], ["N", 0.5, 0.0, 0.0617], ["N", 0.6667, 0.3333, 0.0617], ["N", 0.8333, 0.6667, 0.0617], ["N", 0.8333, 0.1667, 0.0617], ["Ga", 0.0, 0.5, 0.0989], ["Ga", 0.1667, 0.8333, 0.0989], ["Ga", 0.0, 0.0, 0.0989], ["Ga", 0.1667, 0.3333, 0.0989], ["Ga", 0.3333, 0.6667, 0.0989], ["Ga", 0.3333, 0.1667, 0.0989], ["Ga", 0.5, 0.5, 0.0989], ["Ga", 0.6667, 0.8333, 0.0989], ["Ga", 0.5, 0.0, 0.0989], ["Ga", 0.6667, 0.3333, 0.0989], ["Ga", 0.8333, 0.6667, 0.0989], ["Ga", 0.8333, 0.1667, 0.0989], ["N", 0.1667, 0.6667, 0.1111], ["N", 0.3333, 1.0, 0.1111], ["N", 0.1667, 0.1667, 0.1111], ["N", 0.3333, 0.5, 0.1111], ["N", 0.5, 0.8333, 0.1111], ["N", 0.5, 0.3333, 0.1111], ["N", 0.6667, 0.6667, 0.1111], ["N", 0.8333, 1.0, 0.1111], ["N", 0.6667, 0.1667, 0.1111], ["N", 0.8333, 0.5, 0.1111], ["N", 0.0, 0.8333, 0.1111], ["N", 1.0, 0.3333, 0.1111], ["Ga", 0.1667, 0.6667, 0.1484], ["Ga", 0.3333, 1.0, 0.1484], ["Ga", 0.1667, 0.1667, 0.1484], ["Ga", 0.3333, 0.5, 0.1484], ["Ga", 0.5, 0.8333, 0.1484], ["Ga", 0.5, 0.3333, 0.1484], ["Ga", 0.6667, 0.6667, 0.1484], ["Ga", 0.8333, 1.0, 0.1484], ["Ga", 0.6667, 0.1667, 0.1484], ["Ga", 0.8333, 0.5, 0.1484], ["Ga", 0.0, 0.8333, 0.1484], ["Ga", 1.0, 0.3333, 0.1484], ["N", 0.0, 0.5, 0.1606], ["N", 0.1667, 0.8333, 0.1606], ["N", 0.0, 0.0, 0.1606], ["N", 0.1667, 0.3333, 0.1606], ["N", 0.3333, 0.6667, 0.1606], ["N", 0.3333, 0.1667, 0.1606], ["N", 0.5, 0.5, 0.1606], ["N", 0.6667, 0.8333, 0.1606], ["N", 0.5, 0.0, 0.1606], ["N", 0.6667, 0.3333, 0.1606], ["N", 0.8333, 0.6667, 0.1606], ["N", 0.8333, 0.1667, 0.1606], ["Ga", 0.0, 0.5, 0.1979], ["Ga", 0.1667, 0.8333, 0.1979], ["Ga", 0.0, 0.0, 0.1979], ["Ga", 0.1667, 0.3333, 0.1979], ["Ga", 0.3333, 0.6667, 0.1979], ["Ga", 0.3333, 0.1667, 0.1979], ["Ga", 0.5, 0.5, 0.1979], ["Ga", 0.6667, 0.8333, 0.1979], ["Ga", 0.5, 0.0, 0.1979], ["Ga", 0.6667, 0.3333, 0.1979], ["Ga", 0.8333, 0.6667, 0.1979], ["Ga", 0.8333, 0.1667, 0.1979], ["N", 0.1667, 0.6667, 0.2101], ["N", 0.3333, 1.0, 0.2101], ["N", 0.1667, 0.1667, 0.2101], ["N", 0.3333, 0.5, 0.2101], ["N", 0.5, 0.8333, 0.2101], ["N", 0.5, 0.3333, 0.2101], ["N", 0.6667, 0.6667, 0.2101], ["N", 0.8333, 1.0, 0.2101], ["N", 0.6667, 0.1667, 0.2101], ["N", 0.8333, 0.5, 0.2101], ["N", 0.0, 0.8333, 0.2101], ["N", 1.0, 0.3333, 0.2101], ["H", 0.3333, 1.0, 0.2295], ["H", 0.1667, 0.1667, 0.2295], ["H", 0.3333, 0.5, 0.2295], ["H", 0.5, 0.8333, 0.2295], ["H", 0.6667, 0.6667, 0.2295], ["H", 0.6667, 0.1667, 0.2295], ["H", 0.8333, 0.5, 0.2295], ["H", 0.0, 0.8333, 0.2295], ["H", 1.0, 0.3333, 0.2295], ["Sr", 0.0009, 0.8743, 0.8692], ["Sr", 0.2511, 0.3643, 0.9511], ["Sr", 0.7001, 0.8962, 0.8814], ["O", 0.7876, 0.8211, 0.6234], ["Sr", 0.0306, 0.9229, 0.7275], ["O", 0.863, 0.8553, 0.9074], ["Sr", 0.0082, 0.5913, 0.704], ["Sr", 0.3862, 0.2721, 0.7766], ["O", 0.302, 0.7204, 0.5694], ["O", 0.7936, 0.1207, 0.6543], ["O", 0.0715, 0.4038, 0.6881], ["O", 0.9198, 0.9081, 0.7682], ["La", 0.3202, 0.2428, 0.8797], ["O", 0.3234, 0.189, 0.9643], ["Sr", 0.7348, 0.9405, 0.7442], ["N", 0.7729, 0.3251, 0.8548], ["O", 0.8127, 0.6471, 0.8543], ["Sr", 0.2367, 0.4535, 0.8212], ["Sr", 0.9814, 0.5581, 0.8329], ["O", 0.0909, 0.105, 0.6397], ["O", 0.4422, 0.9639, 0.9623], ["O", 0.8443, 0.9741, 0.8403], ["Sr", 0.8024, 0.5434, 0.6494], ["Sr", 0.681, 0.1065, 0.945], ["O", 0.2707, 0.4781, 0.6296], ["O", 0.1029, 0.8206, 0.8276], ["Sr", 0.9775, 0.4687, 0.9487], ["Sr", 0.4809, 0.2877, 0.5948], ["O", 0.6825, 0.3927, 0.5693], ["O", 0.1701, 0.5344, 0.8565], ["O", 0.5767, 0.4683, 0.6298], ["Sr", 0.0049, 0.1561, 0.7786], ["Sr", 0.5515, 0.0717, 0.6526], ["O", 0.7835, 0.118, 0.9037], ["O", 0.9696, 0.4972, 0.6274], ["N", 0.2922, 0.1674, 0.6912], ["Sr", 0.6239, 0.4746, 0.8272], ["Sr", 0.7535, 0.6218, 0.7625], ["O", 0.5218, 0.9509, 0.8433], ["O", 0.6015, 0.0617, 0.7134], ["O", 0.0263, 0.4593, 0.5679], ["La", 0.7672, 0.4761, 0.8852], ["O", 0.9619, 0.51, 0.9067], ["O", 0.8057, 0.1356, 0.5706], ["O", 0.362, 0.2897, 0.828], ["O", 0.4578, 0.8434, 0.631], ["O", 0.2212, 0.7803, 0.6844], ["Sr", 0.8806, 0.8073, 0.8122], ["Sr", 0.5424, 0.2535, 0.7085], ["O", 0.9209, 0.7816, 0.688], ["Sr", 0.435, 0.8073, 0.7051], ["N", 0.1737, 0.2698, 0.9088], ["Sr", 0.2578, 0.4903, 0.5847], ["Sr", 0.1979, 0.7739, 0.7769], ["Sr", 0.0285, 0.957, 0.6016], ["O", 0.2452, 0.5801, 0.9667], ["Sr", 0.6843, 0.6318, 0.5886], ["Sr", 0.6903, 0.9674, 0.6034], ["Sr", 0.5251, 0.6642, 0.6379], ["O", 0.9431, 0.0852, 0.7179], ["Sr", 0.8074, 0.3149, 0.5939], ["La", 0.1674, 0.9403, 0.6646], ["N", 0.9988, 0.6712, 0.9764], ["Sr", 0.2269, 0.6611, 0.647], ["O", 0.8166, 0.5333, 0.7997], ["Sr", 0.8675, 0.953, 0.6628], ["Sr", 0.0113, 0.3492, 0.8848], ["O", 0.7603, 0.4264, 0.6895], ["Sr", 0.5367, 0.3473, 0.9435], ["Sr", 0.3732, 0.9333, 0.5953], ["O", 0.6396, 0.8045, 0.5709], ["O", 0.5038, 0.6564, 0.6811], ["Sr", 0.4498, 0.755, 0.943], ["O", 0.5758, 0.1402, 0.6097], ["N", 0.5327, 0.3077, 0.898], ["O", 0.3282, 0.6774, 0.8016], ["O", 0.0123, 0.9626, 0.9643], ["O", 0.3089, 0.0926, 0.5696], ["O", 0.45, 0.4655, 0.5705], ["Sr", 0.8322, 0.2179, 0.6968], ["O", 0.7194, 0.3398, 0.9644], ["O", 0.9077, 0.7168, 0.5693], ["Sr", 0.3034, 0.776, 0.869], ["Sr", 0.4116, 0.598, 0.7618], ["O", 0.2651, 0.0052, 0.8764], ["O", 0.3267, 0.0323, 0.781], ["O", 0.5104, 0.5314, 0.9622], ["Sr", 0.0271, 0.3173, 0.6443], ["Sr", 0.2241, 0.9673, 0.9459], ["N", 0.3781, 0.1399, 0.6733], ["O", 0.4777, 0.8485, 0.9015], ["Sr", 0.868, 0.4023, 0.7723], ["Sr", 0.1762, 0.2879, 0.7129], ["O", 0.682, 0.8742, 0.9622], ["O", 0.6229, 0.7014, 0.7371], ["O", 0.2249, 0.3359, 0.76], ["O", 0.1608, 0.8509, 0.6217], ["O", 0.9939, 0.3445, 0.8058], ["Sr", 0.0565, 0.6548, 0.5906], ["La", 0.7976, 0.1636, 0.8276], ["Sr", 0.5213, 0.054, 0.7577], ["Sr", 0.3381, 0.318, 0.6512], ["Sr", 0.6605, 0.607, 0.7014], ["Sr", 0.3226, 0.0316, 0.8271], ["O", 0.4077, 0.8084, 0.751], ["O", 0.5815, 0.3839, 0.7481], ["Sr", 0.955, 0.0819, 0.9292], ["Sr", 0.5695, 0.11, 0.8816], ["La", 0.555, 0.837, 0.8083], ["N", 0.7166, 0.0726, 0.7851], ["Sr", 0.8029, 0.7513, 0.9475], ["O", 0.6029, 0.6536, 0.8003], ["O", 0.913, 0.2151, 0.9643], ["O", 0.9888, 0.6319, 0.7484]]}, "definitions": "The barrier for holes is the channel's valence edge less the insulator's, and that for electrons is the insulator's conduction edge less the channel's. By our own rule, the glass's valence edge passes over one filled level for every 20 anions, which in oxides usually puts it 0.2 to 0.7 eV under the highest, and with nitrogen can put it further. Its conduction edge passes over up to as many empty levels that are spread over fewer than ten atoms.", "notes_on_the_results": {"known_limit": "Against 12 measured cases on GaN and SiC, ten of this method's conduction edges were within about 0.8 eV, as often high as low. MgO's was about 3 eV too low, and that of an oxide of Al and Ti 1.5 eV too high. So a change in the barrier for electrons between insulators was no better than predicting none. ", "why_null": "Most of this design's stacks have no gap, so charge can cross their interfaces and pin the line-up. The mean barriers are left null, as are those of each stack with no gap."}, "run_times": ["r²SCAN and HSE06 on the channel's crystal (4 atoms): 11 s on 16 vCPUs (Intel Xeon).", "melt, quench and vibrations of the glass with PET-MAD, 6 runs (100 atoms): 1,934 to 2,288 s each on 4 vCPUs (AMD EPYC).", "r²SCAN relaxation of the glass in the DFT code, 5 runs (100 atoms): 324 to 1,024 s each on 16 vCPUs (Intel Xeon).", "levels of the glass in the DFT code, once with HSE06 and twice with dielectric-dependent PBE0, 5 runs (100 atoms): 386 to 918 s each on 16 vCPUs (AMD EPYC, Intel Xeon).", "r²SCAN relaxation of the glass in the DFT code, with no result: 416 s on 16 vCPUs (Intel Xeon).", "melt and quench of the insulator on the channel with PET-MAD, 10 runs (282 atoms): 1,348 to 2,188 s each on 16 vCPUs (AMD EPYC).", "r²SCAN relaxation of the stack in the DFT code, 10 runs (372 atoms): 575 to 3,133 s each on 16 vCPUs (Intel Xeon)."]}